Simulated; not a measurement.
{"formula": "FrCu2Cl6", "space_group": "C2/m", "property": "refractive index and optical absorption", "method": {"name": "r²SCAN+rVV10 by independent particles, moved to HSE06's gap, without excitons, local fields, phonons or spin–orbit coupling", "program": "dft", "known_error": "We have no test on magnets, and in our tests on 54 other crystals with direct gaps over 1.2 eV, it missed the refractive index measured below the gap by 3% on average."}, "notes": ["HSE06 can hold up moments and open a false gap in a compound of more than divalent copper that is really a metal.", "The onsets share the error of HSE06's gap. We have no test on such magnets, and in our tests on 44 magnetic insulators of 3d metals HSE06 missed the measured gap by 0.7 eV on average.", "The remaining notes are on the crystal's structure and ground state.", "Nearly all the compounds of Fr from which the hull is built are copies of like elements' compounds, so a missing competing phase is likelier than usual.", "r²SCAN binds monovalent Cu in halides too weakly against divalent Cu and the metal, by 0.3 to 0.5 eV for each Cu atom in our tests against measurement. So it makes the real CuCl, CuBr and CuI unstable, and halides with less Cu too stable.", "r²SCAN+rVV10 can choose the wrong magnetic order, or give one to a crystal that really has none."], "caution": "Some of these results are doubtful; see the notes after them.", "structure": {"cell": {"a": 10.344, "b": 5.895, "c": 7.585, "beta": 97.63}, "sites": [["Fr", "2a", 0, 0, 0], ["Cu", "4i", 0.357, 0, 0.5786], ["Cl", "4i", 0.1532, 0, 0.4535], ["Cl", "4i", 0.4296, 0, 0.3127], ["Cl", "4i", 0.3112, 0, 0.8516]], "relaxed_in": "r²SCAN+rVV10", "starting_structure": "a guess, made by putting other elements into another crystal's structure, with its cell estimated from like compounds, by learned potentials and a fit to DFT's volumes"}, "values": {"refractive_index_at_long_wavelengths": 2.78, "electronic_permittivity": 8.46, "refractive_index_at_589_nm": 2.07, "refractive_index_at_589_nm_by_polarisation": {"at 41° from c": 2.21, "at 48° from a": 2.3, "along b": 1.76}, "birefringence_at_long_wavelengths": 2.064, "birefringence_at_589_nm": 0.54, "abbe_number": null, "onset_of_direct_absorption_at_1_per_μm_eV": 0.66, "onset_above_band_gap_eV": 0.04, "onset_of_direct_absorption_at_10_per_μm_eV": 0.72, "direct_absorption_at_589_nm_per_μm": 27, "efficiency_of_an_ideal_solar_cell_0.5_μm_thick_by_direct_absorption_percent": 18.9}, "ground_state": {"method": "r²SCAN+rVV10", "program": "dft", "energy_above_hull_meV_per_atom": 10, "magnetic_order": "antiferromagnetic"}, "notes_on_the_results": {"notes": ["Every transition is moved up by 0.46 eV, which makes the least direct gap 0.66 eV, as in HSE06. The band gap in HSE06 is 0.63 eV, and without phonons nothing is absorbed between the two.", "The transition across r²SCAN+rVV10's least direct gap is weak: its Kane energy 2|p|²/m is 0.06 eV, as a mean over polarisations. The first transition at that point whose mean Kane energy is 1 eV or more lies 2.37 eV higher. But absorption is strong just above that gap, so the transition across the least direct gap doesn't describe the edge.", "Some polarisation reaches 1 per μm at 0.66 eV, and at 1.51 eV all of them do, a spread of 0.84 eV. The first polarisation lies at 18° from a and the last along b, 90° apart. In between, the strongest absorption falls back to 0.37 per μm, at 1.08 eV.", "Up to 8 eV, the mean ε₂, smoothed by 0.1 eV, has 5 peaks, of which the lowest in energy and the most prominent are 10 at 0.8 eV, 5.5 at 1.3 eV, 5.5 at 2.0 eV and 4.1 at 3.3 eV.", "Light of 589 nm lies above the direct gap, so the index there is the real part of a complex one, which we haven't tested and which can change fast with the wavelength. The mean index doesn't rise from 656 nm to 486, where it is 2.72 and 2.01, so it has no Abbe number.", "The mean indices, the absorption, its onsets and the efficiency are from n and k averaged over the three principal polarisations, whose permittivities are the eigenvalues of the complex tensor. The electronic permittivity is the mean of those eigenvalues in the static limit, and so needn't be the mean index squared. At 589 nm the three polarisations have indices of 1.76, 1.93 and 2.51, and coefficients 4πk/λ of 1.3, 28 and 52 per μm. The principal polarisations aren't all linear here, so their indices differ from those of linear ones, which give the birefringence. The onsets that are given for single polarisations are for linear ones, which needn't be these. Where the polarisations differ much, a real film or powder can be far from their mean, depending on its grains' size and orientation.", "Sunlight (AM1.5G) offers 61.4 mA/cm² above the band gap of 0.63 eV, of which a film 500 nm thick on a mirror, with no reflection at its front, absorbs 58.1. With only the radiative loss of a perfect absorber with that gap, a film's efficiency would be 18.9%. That is as uncertain as the absorption near the edge.", "The shift exceeds the gap that it corrects, so the strength of the absorption near the edge is uncertain. Where that absorption is strong, the index is uncertain too, even at long wavelengths. In a magnet one shift for all transitions is crude, and those within an ion's own shell, which colour many such crystals, are missing.", "The remaining notes are on the crystal's structure and ground state.", "The crystal's relaxation moved far from the starting structure.", "In r²SCAN+rVV10, a gap as narrow as this crystal's is often half the real one, or less."]}, "run_times": {"this_property": ["HSE06 single point with band energies, 2 runs (18 atoms, 9 k-points, spin-polarised): 49 s (bands at 11 k-points) and 49 s (bands at 5 k-points) on 32 vCPUs (Intel Xeon).", "PBEsol+U single point (18 atoms, 9 k-points, spin-polarised): 54 s on 4 vCPUs (Intel Xeon).", "HSE06 single point (18 atoms, 9 k-points, spin-polarised): 47 s on 16 vCPUs (Intel Xeon).", "r²SCAN+rVV10 single point with independent-particle optics, 2 runs (18 atoms, 243 k-points, spin-polarised): 3.4 min (1 k-point for the optics, 23 empty bands) and 61 min (84 empty bands, k·p interpolation between the k-points) on 16 vCPUs (Intel Xeon).", "Together these used 18 vCPU-hours."]}}